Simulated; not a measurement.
{"material": "amorphous SiO₂/largely crystalline HfO₂ with an oxide layer of 50% Ca and 50% La, at 3.6×10¹⁴ cations/cm²", "family": "thinner and thicker dipole layers between amorphous silica and largely crystalline hafnia", "design": {"dopant": "Ca", "codopant": "La", "share": 50, "cations": 4}, "added_cations_1e14_per_cm2": {"Ca": 1.81, "La": 1.81}, "method": "Learned potentials made this structure. NEP89 quenched the two films, and PET-MAD relaxed them, and then, with every mass set to 25 u, melted the middle of the stack at 5000 K, held it at 3200 K for 4.5 ps, cooled it to 1400 K in 9 ps and then to 100 K, and relaxed it. r²SCAN at 500 eV (PAW, Γ point, dipole correction) then relaxed it for up to 12 steps, towards 0.12 eV/Å. Atoms tagged 0 stayed where the potentials put them, and those tagged 2 moved as one body. The undoped stacks' and crystalline oxides' values were calculated beforehand in the DFT code, with the same PAW files. A threshold shift is the vacuum step of a blank, which is the same stack with a layer of HfO₂, less this stack's. The blank's layer has as many cations as this one. What HSE06 adds to the blank is taken from a blank with eight. No cell was tested for whether bonds still join the silica to the hafnia.", "check_against_measurements": "At this dose the method failed its check. With La, Al and Y, mean shifts from the blank were 0.165 V off, where predicting no shift gives 0.166, though the three came out in the measured order. From the stack with no layer, which wasn't the check's zero, they were 0.05 V off. The measured values were interpolated or scaled from other doses, and the other elements and quantities are unchecked at this one. No measured shift was compared for Ca. Measured with La alone, in other stacks: −55 mV for each 10¹⁴/cm² (Suarez-Segovia et al., IEEE Electron Device Letters), and −0.35 V from a cap of unknown dose (Sato et al., VLSI Symposium 2008).", "limits": "There is no silicon channel, gate metal or fixed charge, and the layer was put at the interface by hand. The potentials have no explicit long-range electrostatics. PET-MAD's energies favour large dipoles more than r²SCAN's do, so it probably exaggerates differences between layers. The slab's free faces can set its gap. The melt's height is fixed by an assumed volume for each oxide, which the added thickness mostly repeats.", "note": "This is one small glass. Its step scatters from glass to glass by 0.6 to 1.2 V, depending on the layer, so only the mean of many is a prediction. A state's shares are as the DFT code divides it among the atoms, and another division would give other shares.", "zero_of_the_shifts": "The blank only adds HfO₂ to HfO₂, which should shift nothing, yet its vacuum step lies 0.21 ± 0.05 V from that of the stack with no layer, for an unknown cause. So the zero of these shifts is unsure by about that much, and those from the blank were mostly more negative than the measured ones.", "threshold_shift_of_all_cells_V": {"mean": -0.35, "standard_error": 0.078, "cells": 127, "mean_from_the_stack_with_no_layer": -0.136}, "r2SCAN": {"vacuum_step_hafnia_less_silica_eV": -1.304, "slab_gap_eV": 4.583, "highest_filled_state_shares": {"Si": 0.0, "O": 0.95, "Hf": 0.05, "La": 0.0, "Ca": 0.0}, "lowest_empty_state_shares": {"Si": 0.0, "O": 0.41, "Hf": 0.57, "La": 0.02, "Ca": 0.0}, "threshold_shift_V": 0.152, "largest_force_left_eV_per_angstrom": 0.07, "dopants": {"Ca": {"effective_coordination_number": 5.8, "oxygen_bond_angstrom": 2.434, "share_of_its_oxygens_on_Si": 0.64, "share_of_its_oxygens_on_Hf": 0.64}, "La": {"effective_coordination_number": 4.43, "oxygen_bond_angstrom": 2.318, "share_of_its_oxygens_on_Si": 0.33, "share_of_its_oxygens_on_Hf": 0.67}}, "Si_O_Si_bridges": 42, "oxygens_on_one_Si": 12, "O_O_bonds": 0}, "structure_from_the_learned_potentials": {"cell_angstrom": [10.5, 10.5, 28.0], "elements": "Si O O O O Si O Si O O O O O O O O Si O O O O Si Si O Si Si Si Si O O O O O O O O O Si O O O Si Si O O O Si O Si Si Si Si O O Si O O O O O O O Si Si O O Si Si O Si O O Hf O O O Hf O O Hf O Hf Hf Hf O O O Hf Hf Hf O O O O O O O O O O O Hf O Hf Hf O O O Hf Hf O Hf O Hf O O O O O Hf Hf O O O O O Hf O O O O Hf Hf O Hf O O O O O O O Hf Hf O La Ca O La O Ca O O", "tags": "111110011001101000000000011101110111111111001001100110110110101100000001212111111121211212121212122122221121111111212222212221112212211122221222111111111", "positions_angstrom": [[2.839, 0.504, 14.62], [6.078, 3.877, 11.648], [8.323, 0.98, 11.096], [5.448, 0.278, 12.605], [3.948, 0.128, 10.5], [8.188, 0.898, 7.027], [1.486, 5.811, 5.378], [4.064, 0.782, 11.982], [8.244, 6.995, 13.86], [5.612, 6.841, 7.375], [10.018, 4.666, 8.637], [8.156, 3.366, 10.091], [10.12, 10.145, 12.418], [2.063, 1.444, 7.998], [9.204, 9.037, 10.242], [3.98, 1.221, 6.049], [5.26, 0.381, 6.62], [0.76, 6.857, 7.693], [5.217, 0.581, 8.221], [10.128, 4.132, 6.131], [8.543, 2.496, 7.354], [6.962, 6.324, 8.173], [1.515, 7.2, 6.287], [6.756, 0.891, 6.215], [4.861, 9.972, 9.329], [1.12, 6.492, 11.51], [9.262, 2.226, 10.532], [8.536, 0.119, 12.467], [9.312, 0.175, 6.053], [1.681, 4.192, 13.688], [8.006, 5.576, 11.667], [2.507, 6.375, 12.406], [3.102, 7.544, 6.501], [2.267, 1.928, 15.139], [4.324, 4.69, 13.452], [1.99, 9.767, 15.237], [6.309, 9.419, 9.929], [8.889, 5.714, 13.024], [2.801, 0.278, 12.95], [10.25, 1.701, 9.318], [6.567, 5.454, 9.511], [5.104, 3.374, 12.825], [1.259, 4.335, 6.092], [4.125, 8.691, 8.636], [1.359, 5.777, 10.066], [7.865, 5.227, 7.308], [2.407, 1.551, 6.368], [7.278, 9.334, 15.008], [7.188, 8.244, 13.755], [0.943, 5.465, 8.515], [9.067, 4.085, 7.386], [7.826, 9.16, 9.338], [7.655, 9.238, 12.538], [0.387, 9.993, 7.917], [0.087, 9.395, 11.034], [8.91, 4.43, 13.977], [1.448, 0.438, 5.672], [1.197, 10.343, 10.294], [4.017, 2.403, 12.083], [7.754, 7.709, 8.606], [10.386, 6.02, 12.426], [8.077, 10.421, 8.372], [7.217, 4.551, 10.707], [2.78, 5.296, 13.646], [0.643, 8.482, 5.735], [5.111, 9.277, 6.296], [0.287, 9.986, 6.294], [4.492, 8.036, 7.179], [2.027, 2.975, 5.634], [0.948, 0.635, 8.918], [1.867, 4.512, 7.595], [0.965, 8.086, 11.334], [8.651, 9.64, 21.083], [8.975, 2.65, 18.903], [4.77, 9.633, 22.57], [5.809, 2.637, 14.106], [10.065, 0.858, 18.512], [8.21, 1.068, 13.746], [10.202, 2.75, 11.71], [2.411, 6.102, 17.202], [3.705, 9.506, 18.951], [5.109, 7.848, 18.511], [0.816, 0.879, 22.18], [2.5, 9.404, 17.208], [7.536, 0.891, 20.8], [8.998, 6.175, 19.032], [8.959, 7.865, 17.025], [6.068, 0.886, 22.194], [7.75, 6.19, 17.473], [3.408, 6.124, 21.089], [4.346, 10.489, 14.924], [1.962, 9.626, 22.608], [3.643, 2.754, 18.906], [4.771, 6.128, 22.571], [3.681, 6.116, 18.881], [1.963, 6.124, 22.608], [9.075, 4.636, 16.986], [7.216, 6.14, 22.622], [1.966, 2.625, 22.607], [1.261, 7.767, 16.964], [4.821, 4.384, 20.606], [0.819, 7.877, 22.185], [4.817, 0.881, 20.608], [0.818, 4.377, 22.184], [2.576, 2.77, 17.07], [6.203, 9.66, 18.547], [4.774, 2.636, 22.563], [6.315, 0.762, 16.552], [5.036, 0.879, 18.425], [10.356, 7.875, 18.476], [3.846, 4.418, 16.865], [6.203, 0.636, 14.426], [6.262, 6.115, 18.91], [10.386, 4.324, 18.432], [10.064, 0.891, 20.596], [1.302, 4.405, 16.836], [10.068, 7.885, 20.601], [4.821, 7.876, 20.611], [10.021, 9.64, 22.554], [6.067, 4.386, 22.196], [8.654, 6.14, 21.089], [6.433, 4.767, 16.756], [7.539, 7.888, 20.803], [7.216, 2.638, 22.616], [7.213, 9.638, 22.613], [0.916, 9.794, 18.402], [5.117, 4.401, 18.487], [6.444, 7.678, 16.902], [2.29, 0.876, 20.792], [10.022, 6.134, 22.562], [0.969, 6.068, 18.715], [8.652, 2.641, 21.085], [3.407, 9.627, 21.091], [8.993, 0.661, 16.84], [7.647, 9.533, 17.085], [8.885, 9.6, 18.945], [10.065, 4.388, 20.6], [2.294, 7.875, 20.799], [7.538, 4.393, 20.805], [2.29, 4.376, 20.794], [3.406, 0.844, 17.22], [10.024, 2.636, 22.556], [6.069, 7.884, 22.198], [3.406, 2.628, 21.086], [2.964, 6.285, 14.94], [0.009, 2.771, 13.845], [3.479, 8.35, 13.784], [6.132, 2.621, 18.424], [7.688, 2.774, 16.666], [5.67, 7.688, 13.75], [5.258, 6.003, 15.269], [0.918, 2.362, 18.165], [3.811, 7.811, 16.922]]}, "structure_after_r2SCAN": {"cell_angstrom": [10.5, 10.5, 28.0], "elements": "Si O O O O Si O Si O O O O O O O O Si O O O O Si Si O Si Si Si Si O O O O O O O O O Si O O O Si Si O O O Si O Si Si Si Si O O Si O O O O O O O Si Si O O Si Si O Si O O Hf O O O Hf O O Hf O Hf Hf Hf O O O Hf Hf Hf O O O O O O O O O O O Hf O Hf Hf O O O Hf Hf O Hf O Hf O O O O O Hf Hf O O O O O Hf O O O O Hf Hf O Hf O O O O O O O Hf Hf O La Ca O La O Ca O O", "tags": "111110011001101000000000011101110111111111001001100110110110101100000001212111111121211212121212122122221121111111212222212221112212211122221222111111111", "positions_angstrom": [[2.972, 0.399, 14.557], [6.186, 3.802, 11.619], [8.374, 0.968, 11.077], [5.527, 0.253, 12.517], [3.935, 0.127, 10.468], [8.188, 0.898, 7.027], [1.486, 5.811, 5.378], [4.126, 0.759, 11.938], [8.362, 6.937, 13.792], [5.612, 6.841, 7.375], [10.018, 4.666, 8.637], [8.188, 3.34, 10.022], [10.187, 10.109, 12.391], [2.063, 1.444, 7.998], [9.235, 9.024, 10.214], [3.98, 1.221, 6.049], [5.26, 0.381, 6.62], [0.76, 6.857, 7.693], [5.217, 0.581, 8.221], [10.128, 4.132, 6.131], [8.543, 2.496, 7.354], [6.962, 6.324, 8.173], [1.515, 7.2, 6.287], [6.756, 0.891, 6.215], [4.861, 9.972, 9.329], [1.205, 6.467, 11.485], [9.286, 2.219, 10.5], [8.617, 0.096, 12.43], [9.312, 0.175, 6.053], [1.843, 4.135, 13.601], [8.11, 5.52, 11.619], [2.615, 6.345, 12.346], [3.102, 7.544, 6.501], [2.452, 1.841, 15.066], [4.464, 4.653, 13.374], [2.125, 9.677, 15.182], [6.312, 9.419, 9.926], [8.995, 5.645, 12.973], [2.885, 0.22, 12.898], [10.258, 1.699, 9.286], [6.59, 5.45, 9.514], [5.2, 3.305, 12.781], [1.259, 4.335, 6.092], [4.125, 8.691, 8.636], [1.415, 5.75, 10.045], [7.865, 5.227, 7.308], [2.407, 1.551, 6.368], [7.437, 9.253, 14.92], [7.31, 8.182, 13.671], [0.943, 5.465, 8.515], [9.067, 4.085, 7.386], [7.834, 9.158, 9.336], [7.723, 9.22, 12.471], [0.387, 9.993, 7.917], [0.129, 9.358, 11.0], [9.014, 4.363, 13.928], [1.448, 0.438, 5.672], [1.221, 10.337, 10.281], [4.08, 2.377, 12.038], [7.754, 7.709, 8.606], [10.497, 5.964, 12.411], [8.077, 10.421, 8.372], [7.275, 4.523, 10.67], [2.928, 5.251, 13.569], [0.643, 8.482, 5.735], [5.111, 9.277, 6.296], [0.287, 9.986, 6.294], [4.492, 8.036, 7.179], [2.027, 2.975, 5.634], [0.948, 0.635, 8.918], [1.867, 4.512, 7.595], [1.013, 8.054, 11.301], [8.991, 9.516, 20.954], [9.28, 2.531, 18.78], [5.11, 9.51, 22.441], [5.888, 2.547, 14.054], [10.353, 0.743, 18.385], [8.313, 1.032, 13.721], [10.232, 2.752, 11.664], [2.683, 5.992, 17.11], [4.021, 9.387, 18.823], [5.415, 7.734, 18.382], [1.156, 0.755, 22.051], [2.793, 9.293, 17.105], [7.876, 0.768, 20.671], [9.305, 6.055, 18.89], [9.246, 7.761, 16.891], [6.407, 0.762, 22.065], [8.05, 6.07, 17.332], [3.748, 6.001, 20.96], [4.476, 10.335, 14.828], [2.301, 9.503, 22.479], [3.955, 2.643, 18.778], [5.11, 6.004, 22.442], [3.999, 6.004, 18.762], [2.302, 6.0, 22.479], [9.369, 4.502, 16.857], [7.555, 6.016, 22.493], [2.305, 2.501, 22.478], [1.555, 7.66, 16.876], [5.16, 4.26, 20.477], [1.158, 7.753, 22.056], [5.156, 0.758, 20.479], [1.157, 4.253, 22.055], [2.862, 2.669, 16.967], [6.509, 9.55, 18.416], [5.113, 2.512, 22.434], [6.516, 0.672, 16.437], [5.327, 0.775, 18.292], [10.643, 7.77, 18.348], [4.128, 4.322, 16.74], [6.311, 0.547, 14.342], [6.586, 5.998, 18.788], [10.674, 4.203, 18.308], [10.403, 0.767, 20.468], [1.586, 4.294, 16.739], [10.407, 7.761, 20.472], [5.16, 7.752, 20.482], [10.36, 9.516, 22.426], [6.407, 4.263, 22.067], [8.993, 6.016, 20.96], [6.708, 4.668, 16.624], [7.878, 7.764, 20.674], [7.556, 2.514, 22.487], [7.553, 9.514, 22.484], [1.212, 9.692, 18.286], [5.423, 4.297, 18.356], [6.729, 7.554, 16.777], [2.629, 0.753, 20.663], [10.362, 6.011, 22.433], [1.265, 5.952, 18.609], [8.991, 2.517, 20.956], [3.746, 9.504, 20.962], [9.251, 0.553, 16.719], [7.93, 9.421, 16.956], [9.192, 9.478, 18.816], [10.405, 4.264, 20.471], [2.634, 7.751, 20.67], [7.878, 4.27, 20.676], [2.63, 4.252, 20.665], [3.679, 0.738, 17.114], [10.364, 2.512, 22.428], [6.409, 7.76, 22.069], [3.746, 2.504, 20.957], [3.134, 6.22, 14.861], [0.168, 2.739, 13.776], [3.623, 8.268, 13.68], [6.434, 2.518, 18.307], [7.946, 2.658, 16.534], [5.799, 7.622, 13.659], [5.463, 5.932, 15.197], [1.209, 2.236, 18.039], [4.103, 7.697, 16.795]]}, "run_times": ["melt and quench of 2 cells with the learned potential PET-MAD, 64 runs (153 atoms): 2,078 to 5,791 s each on 4 vCPUs (AMD EPYC, Intel Xeon).", "r²SCAN relaxation, 127 runs (153 atoms): 92 to 796 s each on 16 vCPUs (AMD EPYC, Intel Xeon).", "HSE06 single point, 4 runs (153 atoms): 467 to 1,190 s each on 16 vCPUs (AMD EPYC, Intel Xeon)."]}